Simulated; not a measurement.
{"formula": "HfFe4P12", "space_group": "Im-3", "property": "plasma frequency and Fermi velocity", "method": {"name": "r²SCAN", "program": "The DFT code and BoltzTraP2 26.3.1", "known_error": "In our tests on 28 metals, its plasma frequencies missed the measured ones by 13% in the median and were mostly too high, most of all in the magnets Fe and FeSn, at 1.7 and 2.6 times the measured."}, "notes": ["BoltzTraP2 interpolated the bands from 148 irreducible k-points. The sums over the Fermi surface are at 300 K, without spin–orbit coupling. The plasma frequency is Drude's, unscreened. All electrons are taken to have one mean free path λ, which isn't calculated. Correlations that make electrons heavier are left out.", "The remaining notes are on the crystal's structure and ground state.", "r²SCAN puts the magnetic metals Cr, Fe and Co too low in energy beside many of their compounds, so one that has been made can seem unstable, most of all where that element is among its competing phases."], "caution": "Some of these results are doubtful; see the notes after them.", "values": {"plasma_frequency_eV": 0.74, "rms_fermi_velocity_1e5_m_per_s": 2.39, "resistivity_times_mean_free_path_1e-16_ohm_m2": 307}, "structure": {"cell": {"a": 7.712}, "sites": [["Hf", "2a", 0, 0, 0], ["Fe", "8c", 0.25, 0.25, 0.25], ["P", "24g", 0, 0.1483, 0.3476]], "relaxed_in": "r²SCAN", "starting_structure": "a calculated one from the Alexandria database"}, "ground_state": {"method": "r²SCAN", "program": "dft", "energy_above_hull_meV_per_atom": 86, "magnetic_order": "none"}, "notes_on_the_results": {"notes": ["On their own k-mesh, these sums have 0.049 states per eV and atom at the Fermi level.", "In this method it has few carriers, whose number rests on a slight overlap of the bands, so these figures are only rough."]}, "run_times": {"this_property": ["r²SCAN single point with band energies (17 atoms, 6×6×6 k-mesh, bands at 24 k-points): 20 s on 4 vCPUs (Intel Xeon).", "r²SCAN single point with band energies, 4 runs (17 atoms, 6×6×6 k-mesh): from 6 s (bands at 57 k-points) to 44 s (bands at 320 k-points) on 16 vCPUs, summing to 72 s.", "BoltzTraP2, band interpolation and Boltzmann transport, 3 runs (17 atoms, 4 bands): from 3 s (24 irreducible k-points) to 3 s (148 irreducible k-points) on 4 vCPUs (AMD EPYC), summing to 9 s.", "Together these used 21 vCPU-minutes."]}}